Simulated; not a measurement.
{"formula": "C28H36S2", "space_group": "P-1", "property": "Bader charges", "method": {"name": "r²SCAN+rVV10, with Bader's analysis of the density", "program": "our DFT code", "known_error": "In our tests on over 100 crystals, our DFT code's and VASP's mean charges of an element differed by 0.01 e in the median, and by about 0.3 e at most, in perchlorates, where our DFT code's match a calculation with all the electrons."}, "notes": ["Sites are numbered by element in the order of the structure's list, and are given only where an element's atoms differ by 0.05 e or more.", "A Bader charge is not an oxidation state: in a salt it's usually smaller, and in an alloy it also counts how the atoms share the space.", "Our own script averages the atoms' charges, and gives any maximum of the density on a bond between two like atoms of a non-metal or metalloid to those atoms.", "The remaining notes are on the crystal's structure and ground state.", "In a crystal of molecules, the gap in r²SCAN+rVV10 was typically 35 to 45% narrower than by G₀W₀ in our tests."], "values": {"mean_charges_e": {"C": -0.02, "H": 0.01, "S": 0.22}, "charges_of_unlike_sites_e": {"C1": 0.04, "C2": -0.02, "C3": -0.22, "C4": 0.03, "C5": -0.02, "C6": -0.23, "C7": 0.0, "C8": 0.04, "C9": 0.03, "C10": 0.03, "C11": -0.02, "C12": 0.03, "C13": 0.02, "C14": -0.03, "H1": -0.02, "H2": -0.01, "H3": 0.06, "H4": 0.0, "H5": -0.01, "H6": 0.01, "H7": -0.01, "H8": 0.0, "H9": 0.05, "H10": 0.03, "H11": -0.01, "H12": -0.01, "H13": -0.01, "H14": -0.01, "H15": 0.03, "H16": 0.0, "H17": 0.04, "H18": -0.01}, "mean_basin_volumes_Å3": {"C": 9.4, "H": 6.9, "S": 24.0}}, "structure": {"cell": {"a": 5.965, "b": 9.116, "c": 11.465, "alpha": 67.35, "beta": 77.19, "gamma": 80.99}, "sites": [["C", "2i", 0.0423, 0.2544, 0.4654], ["C", "2i", 0.0616, 0.7281, 0.1922], ["C", "2i", 0.0874, 0.2045, 0.8925], ["C", "2i", 0.112, 0.1988, 0.3521], ["C", "2i", 0.1754, 0.6324, 0.5435], ["C", "2i", 0.2405, 0.6296, 0.0297], ["C", "2i", 0.2508, 0.6323, 0.15], ["C", "2i", 0.303, 0.0987, 0.8839], ["C", "2i", 0.3317, 0.0876, 0.3579], ["C", "2i", 0.3761, 0.071, 0.7576], ["C", "2i", 0.3978, 0.54, 0.8459], ["C", "2i", 0.4037, 0.0394, 0.2409], ["C", "2i", 0.408, 0.5435, 0.9672], ["C", "2i", 0.4374, 0.5454, 0.2115], ["H", "2i", 0.03, 0.861, 0.653], ["H", "2i", 0.0178, 0.1501, 0.5549], ["H", "2i", 0.0368, 0.7451, 0.2827], ["H", "2i", 0.1362, 0.3033, 0.2627], ["H", "2i", 0.1851, 0.3133, 0.4703], ["H", "2i", 0.1527, 0.5275, 0.6321], ["H", "2i", 0.2201, 0.5904, 0.4633], ["H", "2i", 0.238, 0.0179, 0.7419], ["H", "2i", 0.2537, 0.6051, 0.7991], ["H", "2i", 0.281, 0.9832, 0.963], ["H", "2i", 0.2631, 0.9824, 0.2314], ["H", "2i", 0.3227, 0.6907, 0.5434], ["H", "2i", 0.3086, 0.9812, 0.4458], ["H", "2i", 0.4014, 0.1851, 0.6772], ["H", "2i", 0.4432, 0.1491, 0.9003], ["H", "2i", 0.4279, 0.1477, 0.1546], ["H", "2i", 0.4509, 0.5481, 0.3034], ["H", "2i", 0.4716, 0.1473, 0.365], ["S", "2i", 0.0007, 0.7435, 0.9725]], "relaxed_in": "r²SCAN+rVV10", "starting_structure": "a measured one from the Crystallography Open Database"}, "ground_state": {"method": "r²SCAN+rVV10", "program": "our DFT code", "energy_above_hull_meV_per_atom": 75, "magnetic_order": "none"}, "run_times": {"this_property": ["Our DFT code, r²SCAN+rVV10 single point with Bader charges (66 atoms, 72 k-points): 44 s on 16 vCPUs (Intel Xeon)."]}}